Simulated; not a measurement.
{"material": "WRh₃ on Si(001)", "family": "metallic compounds on silicon and germanium", "design": {"semiconductor": "Si", "face": "(001)", "contact": "WRh3"}, "name": "WRh₃ on Si(001)", "semiconductor": "Si", "semiconductor_face": "(001)", "contact": "WRh3", "contact_structure": "relaxed from COD 1523678", "contact_space_group": "P6_3/mmc", "spin": "none, so any magnetic order is left out", "terminating_element": null, "segregated_element": null, "method": "Periodic cells of alternating semiconductor and contact, each with two interfaces and its own orientation of the contact, which takes the strain. The learned potential PET-MAD chose each cell's endings and arrangement. Our DFT code then relaxed all but the semiconductor's middle in r²SCAN (PAW, 480 eV). A barrier joins r²SCAN's Fermi level to the bulk's HSE06 band edges through the electrostatic potential in that middle, with spin–orbit coupling in the valence edge. It and the interface energy are means of the cell's two interfaces. The interface energy is against the bulk semiconductor and the strained contact, whose strain energy is the learned potential's, at the chemical potentials given, which are in the middle of any range that is left free, and against the pure element for any added atoms. That with no reservoir has each cell at the potentials that favour it least, of those that the two crystals allow. A relaxation has settled once its forces are under 0.12 eV/Å and the next step promises under 0.03 eV, or once they are under 0.35 eV/Å and two steps have gained under 0.03 eV.", "check_against_measurements": {"summary": "This method failed its comparison with measurements on such contacts. Against published barriers of 12 compound contacts on Si and Ge, half of them sputtered nitrides and most with one reading, it was 0.30 eV off (root mean square). The difference between two contacts was 0.36 eV off, which is worse than the 0.26 eV of predicting none, and had the right sign in only 7 of 18 pairs that differ by 0.2 eV or more. Three of the nitrides, including the worst miss, had an amorphous layer at the interface, which the calculation lacks, but it fails without them too. SiGe and interface energies are unchecked. So these values are this method's, and aren't known to be a real contact's.", "properties": {}}, "notes": ["every interface is clean and at 0 K; the search lets the outer 3 to 4 Å of each crystal mix, which for a reactive metal can take up most or all of the contact, as that may be only 11 Å thick", "the search is short and can miss the lowest arrangement, and the barriers have no image lowering or band bending", "the k-mesh is shifted to leave out the zone's centre, so states at a band's very edge aren't sampled; a negative barrier means that the Fermi level lies in the band, and its size is rough", "VASP supplied the band edges' small steps from the k-mesh to the true extrema, and the spin–orbit shift"], "caution": "Some of these results are doubtful; see the notes after them.", "electron_barrier_eV": 0.61, "hole_barrier_eV": 0.51, "hse06_band_gap_eV": 1.12, "interface_energy_J_per_m2": -0.79, "interface_energy_with_no_reservoir_J_per_m2": -0.51, "values_are": "means over the cells", "cells_without_a_result": 0, "barrier_standard_error_eV": 0.14, "barrier_standard_error_is": "from the 0.14 eV by which such a contact's cells usually scatter", "chemical_potentials_against_the_elements_eV": {"Si": 0.0, "W": -0.56, "Rh": -0.19}, "cells": [{"contact_face": "(10-10)", "contact_strains_percent": [0.3, -0.5], "area_angstrom2": 118.4, "formula": "Rh82Si138W20", "electron_barrier_eV": 0.61, "hole_barrier_eV": 0.51, "interface_energy_J_per_m2": -0.79, "depth_of_the_deepest_atom_whose_bonding_differs_from_the_bulks_angstrom": 4.1, "k_mesh": [6, 2, 1], "largest_force_eV_per_angstrom": 0.053, "relaxation_settled": true, "thickest_mixed_layer_angstrom": 3.4, "contact_atoms": 102, "contact_atoms_over_3.6_angstrom_from_the_semiconductors": 38, "structure_from_the_learned_potential": {"lattice_angstrom": [[3.846, 3.846, 0.0], [-15.386, 15.386, 0.0], [-6.427, 7.348, 34.224]], "species": ["W", "W", "Rh", "Rh", "W", "Rh", "W", "W", "Rh", "Rh", "Rh", "Rh", "Rh", "Rh", "Rh", "Rh", "Si", "Rh", "Rh", "Rh", "Si", "Si", "Si", "Si", "Rh", "Rh", "Rh", "Si", "Si", "Si", "Rh", "Si", "Rh", "Si", "Rh", "Rh", "Si", "Rh", "Rh", "Rh", "Rh", "Rh", "Si", "Si", "Si", "Si", "Si", "Si", "Si", "Si", "Si", "Si", "Si", "Si", "Si", "Si", "Si", "Si", "Si", "Si", "Si", "Si", "Si", "Si", "Si", "Si", "Si", "Si", "Si", "Si", "Si", "Si", "Si", "Si", "Si", "Si", "Si", "Si", "Si", "Si", "Si", "Si", "Si", "Si", "Si", "Si", "Si", "Si", "Si", "Si", "Si", "Si", "Si", "Si", "Si", "Si", "Si", "Si", "Si", "Si", "Si", "Si", "Si", "Si", "Si", "Si", "Si", "Si", "Si", "Si", "Si", "Si", "Si", "Si", "Si", "Si", "Si", "Si", "Si", "Si", "Si", "Si", "Si", "Si", "Si", "Si", "Si", "Si", "Si", "Si", "Si", "Si", "Si", "Si", "Si", "Si", "Si", "Si", "Si", "Si", "Si", "Si", "Si", "Si", "Si", "Si", "Si", "Si", "Si", "Si", "Si", "Si", "Si", "Si", "Si", "Si", "Rh", "Rh", "Rh", "Rh", "Si", "Rh", "Rh", "Rh", "Si", "Si", "Rh", "Si", "Si", "Rh", "Si", "Si", "Rh", "Rh", "Si", "Si", "Si", "Si", "Si", "Si", "Rh", "Rh", "Rh", "Rh", "Rh", "Rh", "Rh", "Rh", "Rh", "Rh", "Rh", "Rh", "W", "W", "Rh", "W", "Rh", "W", "W", "Rh", "Rh", "Rh", "Rh", "Rh", "Rh", "W", "W", "W", "W", "W", "Rh", "Rh", "Rh", "Rh", "Rh", "Rh", "Rh", "Rh", "Rh", "Rh", "Rh", "Rh", "Rh", "Rh", "Rh", "Rh", "Rh", "Rh", "Rh", "Rh", "W", "W", "W", "W", "W", "Rh", "Rh", "Rh", "Rh", "Rh"], "cartesian_positions_angstrom": [[-2.489, 4.222, -14.048], [0.59, 1.096, -13.854], [-9.758, 15.326, -13.783], [-6.652, 12.137, -13.944], [-11.691, 13.34, -13.795], [-3.598, 9.079, -13.946], [-5.596, 7.111, -13.986], [-8.572, 10.2, -13.934], [-0.455, 5.939, -13.87], [2.299, 3.105, -13.634], [-12.38, 15.917, -13.115], [-7.209, 14.646, -13.165], [-6.082, 9.569, -13.195], [-3.061, 6.575, -13.17], [-9.191, 12.753, -13.192], [-1.102, 8.484, -13.153], [-0.001, 3.615, -13.056], [-4.172, 11.586, -13.106], [-10.431, 17.916, -12.896], [-1.817, 1.872, -12.773], [-10.648, 15.859, -11.574], [-3.355, 3.498, -11.76], [3.384, 4.069, -11.585], [-4.6, 7.973, -11.648], [-7.62, 11.138, -11.56], [-1.422, 4.933, -11.501], [-2.808, 9.703, -11.315], [-5.185, 10.574, -11.226], [-7.959, 13.48, -11.218], [-9.936, 11.525, -11.214], [-5.675, 13.024, -11.063], [-12.54, 14.466, -11.136], [-12.301, 12.143, -11.07], [-2.084, 7.427, -11.136], [0.188, 2.488, -10.757], [-12.22, 17.309, -10.669], [0.824, 4.904, -10.687], [-3.894, 5.81, -10.6], [-6.762, 8.676, -10.589], [-10.17, 13.748, -10.64], [-14.172, 15.396, -9.822], [-0.29, 6.893, -9.656], [-8.104, 10.279, -9.436], [-10.055, 16.957, -9.353], [-3.647, 10.65, -9.32], [-1.514, 1.975, -9.037], [1.697, 2.207, -8.916], [-2.185, 5.625, -9.032], [-5.463, 5.663, -8.904], [-6.574, 13.273, -8.808], [-5.688, 9.585, -8.689], [-9.059, 13.467, -8.647], [-1.933, 3.804, -7.578], [-9.581, 11.435, -7.554], [-9.642, 15.45, -7.527], [-1.856, 7.603, -7.55], [1.98, 4.009, -7.477], [-5.682, 7.608, -7.438], [-13.538, 15.479, -7.549], [-5.895, 11.528, -7.385], [-3.842, 11.547, -6.14], [-7.777, 11.506, -6.042], [-3.815, 3.819, -6.138], [-3.762, 7.67, -6.107], [0.016, -0.006, -6.104], [0.004, 3.886, -6.17], [-7.699, 15.434, -6.158], [-11.592, 15.38, -6.187], [-7.693, 9.616, -4.76], [-7.693, 13.462, -4.76], [-3.846, 5.77, -4.76], [-3.846, 9.616, -4.76], [0.0, 1.923, -4.76], [0.0, 5.77, -4.76], [-11.539, 13.462, -4.76], [-11.539, 17.309, -4.76], [-1.923, 9.616, -3.4], [-5.77, 9.616, -3.4], [-1.923, 1.923, -3.4], [-1.923, 5.77, -3.4], [-13.462, 13.462, -3.4], [1.923, 1.923, -3.4], [-9.616, 9.616, -3.4], [-9.616, 13.462, -3.4], [-5.77, 7.693, -2.04], [-5.77, 11.539, -2.04], [-1.923, 3.846, -2.04], [-1.923, 7.693, -2.04], [-13.462, 15.386, -2.04], [1.923, 3.846, -2.04], [-9.616, 11.539, -2.04], [-9.616, 15.386, -2.04], [-3.846, 3.846, -0.68], [-3.846, 7.693, -0.68], [0.0, 0.0, -0.68], [0.0, 3.846, -0.68], [-7.693, 15.386, -0.68], [-11.539, 15.386, -0.68], [-7.693, 7.693, -0.68], [-7.693, 11.539, -0.68], [-3.846, 5.77, 0.68], [-3.846, 9.616, 0.68], [0.0, 1.923, 0.68], [0.0, 5.77, 0.68], [-11.539, 13.462, 0.68], [-11.539, 17.309, 0.68], [-7.693, 9.616, 0.68], [-7.693, 13.462, 0.68], [-1.923, 1.923, 2.04], [-1.923, 5.77, 2.04], [-13.462, 13.462, 2.04], [1.923, 1.923, 2.04], [-9.616, 9.616, 2.04], [-9.616, 13.462, 2.04], [-1.923, 9.616, 2.04], [-5.77, 9.616, 2.04], [-1.923, 3.846, 3.4], [-1.923, 7.693, 3.4], [-13.462, 15.386, 3.4], [1.923, 3.846, 3.4], [-9.616, 11.539, 3.4], [-9.616, 15.386, 3.4], [-5.77, 7.693, 3.4], [-5.77, 11.539, 3.4], [0.0, 0.0, 4.76], [0.0, 3.846, 4.76], [-7.693, 15.386, 4.76], [-11.539, 15.386, 4.76], [-7.693, 7.693, 4.76], [-7.693, 11.539, 4.76], [-3.846, 3.846, 4.76], [-3.846, 7.693, 4.76], [-0.045, 1.916, 6.15], [-0.023, 5.746, 6.168], [-11.569, 13.462, 6.121], [-11.496, 17.326, 6.12], [-7.7, 9.593, 6.132], [-7.688, 13.459, 6.118], [-3.845, 5.765, 6.091], [-3.785, 9.648, 6.118], [-13.427, 17.339, 7.408], [-5.705, 5.816, 7.487], [-5.727, 9.699, 7.427], [-1.978, 5.693, 7.49], [-9.638, 13.471, 7.44], [1.868, 5.743, 7.559], [-5.778, 13.4, 7.522], [-9.612, 17.332, 7.561], [-9.838, 11.536, 8.715], [-1.916, 7.64, 8.77], [-5.247, 7.923, 8.811], [-13.495, 15.505, 8.848], [-9.815, 15.347, 8.855], [-5.723, 11.487, 8.916], [1.744, 3.651, 8.973], [-2.382, 3.972, 9.064], [-7.5, 8.338, 9.942], [-1.701, 1.944, 9.955], [-5.528, 5.96, 10.023], [-7.88, 14.787, 10.061], [-0.057, 0.162, 10.125], [-0.335, 7.304, 10.523], [-13.168, 13.476, 10.261], [-3.457, 7.79, 10.584], [-11.501, 15.184, 10.491], [0.472, 2.651, 10.706], [-9.106, 11.926, 10.855], [-3.218, 5.543, 11.205], [-3.817, 10.266, 11.244], [-6.16, 10.951, 11.159], [-6.875, 13.138, 11.294], [-5.67, 8.158, 11.342], [-13.459, 16.204, 11.431], [-1.301, 4.107, 11.518], [-8.174, 9.769, 11.655], [0.649, 5.422, 11.78], [-11.384, 17.627, 11.684], [-11.435, 12.425, 11.757], [-9.384, 14.092, 11.863], [-1.777, 8.687, 12.084], [-0.719, 1.345, 12.837], [-11.098, 15.493, 12.941], [1.181, 3.206, 12.956], [-1.843, 6.351, 13.053], [-4.771, 9.245, 13.179], [-9.795, 10.471, 13.213], [-13.044, 13.668, 13.058], [-6.686, 7.363, 13.3], [-3.639, 4.357, 13.286], [-7.875, 12.345, 13.283], [-8.528, 14.982, 13.893], [-5.359, 11.783, 14.052], [-7.253, 9.895, 14.095], [-4.238, 6.831, 14.193], [-11.703, 18.051, 13.962], [-1.171, 3.771, 14.079], [0.718, 5.672, 14.089], [-10.395, 12.977, 14.04], [-13.593, 16.086, 14.012], [-2.336, 8.739, 14.27], [-2.705, 5.323, 15.646], [-5.774, 8.383, 15.71], [-8.874, 11.442, 15.623], [-11.98, 14.553, 15.446], [0.31, 2.211, 15.478], [-0.803, 7.213, 15.682], [-3.896, 10.309, 15.699], [-6.942, 13.387, 15.513], [-10.069, 16.474, 15.425], [2.248, 4.159, 15.511], [-5.224, 5.892, 16.504], [-8.29, 8.955, 16.421], [-11.397, 12.04, 16.294], [-14.484, 15.091, 16.297], [-2.156, 2.815, 16.396], [-3.317, 7.788, 16.535], [-6.368, 10.893, 16.449], [-9.458, 13.985, 16.296], [-12.563, 17.024, 16.301], [-0.232, 4.721, 16.407], [-3.681, 4.342, 18.055], [-6.777, 7.434, 18.113], [-9.86, 10.509, 17.949], [-12.946, 13.548, 17.866], [-0.62, 1.233, 17.902], [-1.762, 6.276, 18.096], [-4.829, 9.359, 18.104], [-7.921, 12.46, 17.941], [-11.013, 15.494, 17.889], [1.314, 3.157, 17.924], [-2.336, 8.783, 18.909], [-5.397, 11.899, 18.793], [-8.506, 14.914, 18.753], [-11.572, 17.971, 18.747], [0.756, 5.657, 18.752], [-4.298, 6.81, 18.884], [-7.34, 9.975, 18.854], [-10.457, 13.012, 18.64], [-13.516, 16.034, 18.658], [-1.18, 3.736, 18.729]]}, "structure_relaxed_in_r2scan": {"lattice_angstrom": [[3.846, 3.846, 0.0], [-15.386, 15.386, 0.0], [-6.431, 7.345, 34.223]], "species": ["W", "W", "Rh", "Rh", "W", "Rh", "W", "W", "Rh", "Rh", "Rh", "Rh", "Rh", "Rh", "Rh", "Rh", "Si", "Rh", "Rh", "Rh", "Si", "Si", "Si", "Si", "Rh", "Rh", "Rh", "Si", "Si", "Si", "Rh", "Si", "Rh", "Si", "Rh", "Rh", "Si", "Rh", "Rh", "Rh", "Rh", "Rh", "Si", "Si", "Si", "Si", "Si", "Si", "Si", "Si", "Si", "Si", "Si", "Si", "Si", "Si", "Si", "Si", "Si", "Si", "Si", "Si", "Si", "Si", "Si", "Si", "Si", "Si", "Si", "Si", "Si", "Si", "Si", "Si", "Si", "Si", "Si", "Si", "Si", "Si", "Si", "Si", "Si", "Si", "Si", "Si", "Si", "Si", "Si", "Si", "Si", "Si", "Si", "Si", "Si", "Si", "Si", "Si", "Si", "Si", "Si", "Si", "Si", "Si", "Si", "Si", "Si", "Si", "Si", "Si", "Si", "Si", "Si", "Si", "Si", "Si", "Si", "Si", "Si", "Si", "Si", "Si", "Si", "Si", "Si", "Si", "Si", "Si", "Si", "Si", "Si", "Si", "Si", "Si", "Si", "Si", "Si", "Si", "Si", "Si", "Si", "Si", "Si", "Si", "Si", "Si", "Si", "Si", "Si", "Si", "Si", "Si", "Si", "Si", "Si", "Si", "Rh", "Rh", "Rh", "Rh", "Si", "Rh", "Rh", "Rh", "Si", "Si", "Rh", "Si", "Si", "Rh", "Si", "Si", "Rh", "Rh", "Si", "Si", "Si", "Si", "Si", "Si", "Rh", "Rh", "Rh", "Rh", "Rh", "Rh", "Rh", "Rh", "Rh", "Rh", "Rh", "Rh", "W", "W", "Rh", "W", "Rh", "W", "W", "Rh", "Rh", "Rh", "Rh", "Rh", "Rh", "W", "W", "W", "W", "W", "Rh", "Rh", "Rh", "Rh", "Rh", "Rh", "Rh", "Rh", "Rh", "Rh", "Rh", "Rh", "Rh", "Rh", "Rh", "Rh", "Rh", "Rh", "Rh", "Rh", "W", "W", "W", "W", "W", "Rh", "Rh", "Rh", "Rh", "Rh"], "cartesian_positions_angstrom": [[-2.511, 4.25, -14.054], [0.539, 1.136, -13.841], [-9.784, 15.364, -13.861], [-6.728, 12.173, -13.954], [-11.73, 13.364, -13.861], [-3.615, 9.14, -13.941], [-5.65, 7.145, -13.993], [-8.603, 10.279, -13.921], [-0.519, 5.968, -13.914], [2.304, 3.092, -13.744], [-12.443, 15.927, -13.164], [-7.227, 14.676, -13.153], [-6.097, 9.599, -13.179], [-3.118, 6.639, -13.174], [-9.265, 12.831, -13.141], [-1.109, 8.519, -13.173], [-0.004, 3.636, -13.06], [-4.219, 11.668, -13.11], [-10.491, 17.93, -12.962], [-1.91, 1.799, -12.795], [-10.676, 15.802, -11.699], [-3.36, 3.474, -11.765], [3.342, 4.018, -11.633], [-4.632, 8.057, -11.651], [-7.68, 11.217, -11.591], [-1.477, 4.963, -11.557], [-2.802, 9.801, -11.407], [-5.231, 10.673, -11.232], [-8.036, 13.561, -11.188], [-9.995, 11.627, -11.149], [-5.744, 13.125, -11.055], [-12.624, 14.551, -11.138], [-12.343, 12.236, -11.212], [-2.121, 7.491, -11.184], [0.135, 2.489, -10.76], [-12.217, 17.262, -10.677], [0.758, 4.908, -10.649], [-3.917, 5.826, -10.612], [-6.794, 8.775, -10.535], [-10.225, 13.822, -10.514], [-14.264, 15.399, -9.779], [-0.417, 6.915, -9.683], [-8.102, 10.371, -9.444], [-10.078, 16.937, -9.427], [-3.572, 10.638, -9.355], [-1.548, 1.958, -9.03], [1.686, 2.222, -8.935], [-2.219, 5.576, -9.063], [-5.401, 5.699, -8.863], [-6.58, 13.262, -8.788], [-5.599, 9.596, -8.674], [-9.016, 13.449, -8.577], [-1.94, 3.795, -7.568], [-9.58, 11.426, -7.516], [-9.655, 15.475, -7.537], [-1.837, 7.62, -7.561], [1.964, 4.005, -7.471], [-5.652, 7.644, -7.414], [-13.556, 15.58, -7.527], [-5.884, 11.509, -7.371], [-3.835, 11.555, -6.137], [-7.766, 11.507, -6.031], [-3.821, 3.822, -6.13], [-3.734, 7.666, -6.105], [-0.004, -0.019, -6.102], [-0.005, 3.88, -6.16], [-7.717, 15.436, -6.151], [-11.59, 15.384, -6.189], [-7.693, 9.616, -4.76], [-7.693, 13.462, -4.76], [-3.846, 5.77, -4.76], [-3.846, 9.616, -4.76], [0.0, 1.923, -4.76], [0.0, 5.77, -4.76], [-11.539, 13.462, -4.76], [-11.539, 17.309, -4.76], [-1.923, 9.616, -3.4], [-5.77, 9.616, -3.4], [-1.923, 1.923, -3.4], [-1.923, 5.77, -3.4], [-13.462, 13.462, -3.4], [1.923, 1.923, -3.4], [-9.616, 9.616, -3.4], [-9.616, 13.462, -3.4], [-5.77, 7.693, -2.04], [-5.77, 11.539, -2.04], [-1.923, 3.846, -2.04], [-1.923, 7.693, -2.04], [-13.462, 15.386, -2.04], [1.923, 3.846, -2.04], [-9.616, 11.539, -2.04], [-9.616, 15.386, -2.04], [-3.846, 3.846, -0.68], [-3.846, 7.693, -0.68], [0.0, 0.0, -0.68], [0.0, 3.846, -0.68], [-7.693, 15.386, -0.68], [-11.539, 15.386, -0.68], [-7.693, 7.693, -0.68], [-7.693, 11.539, -0.68], [-3.846, 5.77, 0.68], [-3.846, 9.616, 0.68], [0.0, 1.923, 0.68], [0.0, 5.77, 0.68], [-11.539, 13.462, 0.68], [-11.539, 17.309, 0.68], [-7.693, 9.616, 0.68], [-7.693, 13.462, 0.68], [-1.923, 1.923, 2.04], [-1.923, 5.77, 2.04], [-13.462, 13.462, 2.04], [1.923, 1.923, 2.04], [-9.616, 9.616, 2.04], [-9.616, 13.462, 2.04], [-1.923, 9.616, 2.04], [-5.77, 9.616, 2.04], [-1.923, 3.846, 3.4], [-1.923, 7.693, 3.4], [-13.462, 15.386, 3.4], [1.923, 3.846, 3.4], [-9.616, 11.539, 3.4], [-9.616, 15.386, 3.4], [-5.77, 7.693, 3.4], [-5.77, 11.539, 3.4], [0.0, 0.0, 4.76], [0.0, 3.846, 4.76], [-7.693, 15.386, 4.76], [-11.539, 15.386, 4.76], [-7.693, 7.693, 4.76], [-7.693, 11.539, 4.76], [-3.846, 3.846, 4.76], [-3.846, 7.693, 4.76], [-0.033, 1.914, 6.143], [-0.004, 5.737, 6.134], [-11.572, 13.467, 6.122], [-11.483, 17.329, 6.122], [-7.687, 9.604, 6.147], [-7.682, 13.457, 6.125], [-3.822, 5.771, 6.077], [-3.796, 9.635, 6.11], [-13.412, 17.319, 7.409], [-5.697, 5.84, 7.448], [-5.707, 9.722, 7.461], [-1.944, 5.678, 7.461], [-9.64, 13.482, 7.446], [1.877, 5.738, 7.535], [-5.776, 13.394, 7.531], [-9.598, 17.321, 7.57], [-9.838, 11.542, 8.697], [-1.757, 7.654, 8.64], [-5.451, 7.872, 8.808], [-13.435, 15.496, 8.856], [-9.76, 15.357, 8.892], [-5.575, 11.512, 8.974], [1.763, 3.659, 8.941], [-2.388, 3.856, 8.897], [-7.5, 8.148, 10.304], [-1.679, 1.917, 9.988], [-5.483, 5.906, 10.04], [-7.812, 14.791, 10.1], [-0.006, 0.186, 10.095], [-0.276, 7.29, 10.455], [-13.125, 13.502, 10.265], [-3.346, 7.67, 10.409], [-11.473, 15.228, 10.524], [0.474, 2.696, 10.663], [-8.992, 11.953, 10.772], [-3.217, 5.49, 11.176], [-3.798, 9.988, 11.303], [-6.182, 10.897, 11.258], [-6.865, 13.075, 11.269], [-5.437, 8.062, 11.372], [-13.455, 16.279, 11.433], [-1.298, 4.05, 11.584], [-8.248, 9.854, 11.656], [0.627, 5.419, 11.769], [-11.317, 17.683, 11.699], [-11.436, 12.426, 11.8], [-9.48, 14.045, 11.868], [-1.762, 8.537, 12.032], [-0.698, 1.357, 12.89], [-11.193, 15.564, 13.004], [1.134, 3.244, 12.954], [-1.872, 6.331, 13.064], [-4.888, 9.343, 13.291], [-9.914, 10.549, 13.149], [-13.073, 13.704, 13.108], [-6.756, 7.446, 13.205], [-3.663, 4.389, 13.296], [-7.896, 12.356, 13.27], [-8.61, 14.989, 13.877], [-5.386, 11.878, 14.081], [-7.35, 9.938, 14.093], [-4.294, 6.873, 14.169], [-11.76, 18.085, 13.974], [-1.191, 3.763, 14.092], [0.699, 5.703, 14.078], [-10.477, 13.046, 14.05], [-13.654, 16.126, 14.02], [-2.384, 8.783, 14.195], [-2.744, 5.35, 15.615], [-5.857, 8.403, 15.687], [-8.95, 11.479, 15.598], [-12.043, 14.597, 15.487], [0.281, 2.254, 15.55], [-0.848, 7.241, 15.626], [-3.942, 10.346, 15.663], [-7.005, 13.443, 15.492], [-10.13, 16.51, 15.435], [2.215, 4.205, 15.505], [-5.264, 5.919, 16.451], [-8.345, 8.996, 16.443], [-11.458, 12.084, 16.296], [-14.528, 15.13, 16.311], [-2.198, 2.86, 16.391], [-3.368, 7.813, 16.466], [-6.44, 10.932, 16.41], [-9.525, 14.012, 16.295], [-12.611, 17.063, 16.316], [-0.274, 4.759, 16.396], [-3.714, 4.381, 18.016], [-6.83, 7.471, 18.089], [-9.908, 10.543, 17.943], [-12.99, 13.598, 17.897], [-0.673, 1.282, 17.918], [-1.82, 6.314, 18.047], [-4.885, 9.372, 18.05], [-7.982, 12.483, 17.936], [-11.067, 15.53, 17.913], [1.26, 3.201, 17.929], [-2.389, 8.815, 18.858], [-5.46, 11.902, 18.75], [-8.56, 14.956, 18.747], [-11.625, 18.015, 18.771], [0.708, 5.701, 18.762], [-4.352, 6.841, 18.822], [-7.398, 10.0, 18.83], [-10.493, 13.043, 18.657], [-13.572, 16.087, 18.68], [-1.22, 3.786, 18.732]]}}], "notes_on_the_results": {"notes": ["in its cell the two crystals have mixed, so the interface isn't abrupt: the barrier there is that of the mixed layer found, and not of the contact's own crystal and face, and the interface energy includes the heat of that reaction, as far as this thin cell and short search let it go", "the search could add or remove atoms at the chemical potentials given, as if from a reservoir, and the interface energy includes what that gained; had the two crystals been their only source, with pure elements left over, the same cells would give −0.51 J/m², or less if those elements reacted in turn"]}, "run_times": ["structure search with the learned potential PET-MAD, 4 runs (154 to 240 atoms): 755 to 1,826 s each on 16 vCPUs (AMD EPYC, Intel Xeon).", "r²SCAN relaxation in our DFT code (240 atoms): 497 s on 60 vCPUs (AMD EPYC).", "r²SCAN single point in our DFT code (240 atoms): 662 s on 60 vCPUs (AMD EPYC)."]}